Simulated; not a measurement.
{"series": "Interstitial H, in a stack of amorphous Al₂O₃ between TiN(001) electrodes with 5.2 more O per nm², by its depth", "what_changes": "its depth", "about": "These values are gathered from the members' own records, and the series may have further members that aren't given here. A pair of members is compared in the methods that have both. The methods disagree on it if two put it in opposite orders, each by more than any stated margin, and it's otherwise too close to tell if one is within that margin. Signs are counted likewise. A percentage is null where the mean size is within the margin. Agreement between methods doesn't show that they're right.", "quantities": [{"quantity": "the formation energy at the electrode's Fermi level, with atoms from their elements, in eV", "methods_and_checks": ["Plane-wave PAW DFT, with waves that fade out about a cutoff of 510 eV and end at 561, a shifted 2×2×1 k-mesh and 0.2 eV of Gaussian smearing, extrapolated to none. The meta-GGA r²SCAN relaxed all the atoms, and so did the screened hybrid HSE06 for a defect that was put over 3.5 Å into the oxide. The other values, with the meta-GGA LAK's and the GGA PBEsol's, are single points on r²SCAN's structures. Each functional's last run had a search for lower electronic states, and a free spin unless a note says otherwise. A hybrid gives the oxide the widest gap of these, and is the least suited to the metal. Against 10 measured barriers for electrons, in stacks with stoichiometric interfaces, HSE06 was 1.34 eV off on average (42% of their size), mostly too low. That failed our check, as it did no better between like cases than predicting no change. Against 8 measured barriers for electrons, in stacks with oxidised interfaces, HSE06 was 0.80 eV off on average (25% of their size), mostly too low. That failed our check, as it did no better between like cases than predicting no change. A defect's shift of the barrier had the measured sign in 9 of 9 cases in HSE06, as a median over sites, though 7 of those medians were under 0.1 eV. No formation energy or size of a shift was checked. The members also differ in their sites' own bonding. The cell is neutral, so any charge on the defect comes from the electrodes, whose Fermi level sets it. Every value is for this cell's 8.6 × 10¹³ defects per cm², with no correction to a lone defect. Inside the oxide that density favours smaller charges, lowers a positive defect's levels and raises a negative one's. No value has vibrations or temperature. "], "members": [{"member": "3.2 Å inside the electrode from interface 1"}, {"member": "2.5 Å from the electrode's outer plane at interface 1", "note": "The defect's forces on r²SCAN's structure reach 0.6 eV/Å in PBEsol, so a relaxation of its own would lower that energy.", "LAK": -0.04}, {"member": "4.4 Å from the electrode's outer plane at interface 1, in the amorphous Al₂O₃", "note": "In r²SCAN Al135 has left its site, 3.2 Å from the electrode's outer plane at interface 1, in the amorphous Al₂O₃, for a place 1.8 Å away and 2.3 Å from the electrode's outer plane at interface 1. So the values are of the defect together with that rearrangement. The barrier's shift is this form's, and not the defect's in general. In r²SCAN another form, in which no atom has left its site, is 3.03 eV higher, and at this cell's density shifts it by +0.24 eV instead of −0.19.", "HSE06": -1.0}, {"member": "8.4 Å from the electrode's outer plane at interface 1, in the amorphous Al₂O₃", "note": "Its charge state is +1 in HSE06, LAK and r²SCAN. By a continuum model that is good to about a factor of two, with a charge of +1 its periodic copies raise the formation energy by roughly 0.1 eV, against a lone defect's between the same electrodes.", "LAK": -0.08}]}, {"quantity": "the shift of the electron barrier at the nearer interface, in eV", "methods_and_checks": ["Plane-wave PAW DFT, with waves that fade out about a cutoff of 510 eV and end at 561, a shifted 2×2×1 k-mesh and 0.2 eV of Gaussian smearing, extrapolated to none. The meta-GGA r²SCAN relaxed all the atoms, and so did the screened hybrid HSE06 for a defect that was put over 3.5 Å into the oxide. The other values, with the meta-GGA LAK's and the GGA PBEsol's, are single points on r²SCAN's structures. Each functional's last run had a search for lower electronic states, and a free spin unless a note says otherwise. A hybrid gives the oxide the widest gap of these, and is the least suited to the metal. Against 10 measured barriers for electrons, in stacks with stoichiometric interfaces, HSE06 was 1.34 eV off on average (42% of their size), mostly too low. That failed our check, as it did no better between like cases than predicting no change. Against 8 measured barriers for electrons, in stacks with oxidised interfaces, HSE06 was 0.80 eV off on average (25% of their size), mostly too low. That failed our check, as it did no better between like cases than predicting no change. A defect's shift of the barrier had the measured sign in 9 of 9 cases in HSE06, as a median over sites, though 7 of those medians were under 0.1 eV. No formation energy or size of a shift was checked. The members also differ in their sites' own bonding. The cell is neutral, so any charge on the defect comes from the electrodes, whose Fermi level sets it. Every value is for this cell's 8.6 × 10¹³ defects per cm², with no correction to a lone defect. Inside the oxide that density favours smaller charges, lowers a positive defect's levels and raises a negative one's. No value has vibrations or temperature. "], "members": [{"member": "3.2 Å inside the electrode from interface 1", "HSE06": -0.03, "LAK": -0.03, "r²SCAN": -0.03, "PBEsol": -0.03}, {"member": "2.5 Å from the electrode's outer plane at interface 1", "note": "The defect's forces on r²SCAN's structure reach 0.6 eV/Å in PBEsol, so a relaxation of its own would lower that energy.", "HSE06": -0.38, "LAK": -0.36, "r²SCAN": -0.35, "PBEsol": -0.32}, {"member": "4.4 Å from the electrode's outer plane at interface 1, in the amorphous Al₂O₃", "note": "In r²SCAN Al135 has left its site, 3.2 Å from the electrode's outer plane at interface 1, in the amorphous Al₂O₃, for a place 1.8 Å away and 2.3 Å from the electrode's outer plane at interface 1. So the values are of the defect together with that rearrangement. The barrier's shift is this form's, and not the defect's in general. In r²SCAN another form, in which no atom has left its site, is 3.03 eV higher, and at this cell's density shifts it by +0.24 eV instead of −0.19."}]}]}